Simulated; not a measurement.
{"series": "Core levels after a step on several surfaces: GaMe₃ binds at X–H and loses Me as CH₄", "what_changes": "the surface", "about": "These values are gathered from the members' own records, and the series may have further members that aren't given here. A pair of members is compared in the methods that have both. The methods disagree on it if two put it in opposite orders, each by more than any stated margin, and it's otherwise too close to tell if one is within that margin. Signs are counted likewise. A percentage is null where the mean size is within the margin. Agreement between methods doesn't show that they're right.", "quantities": [{"quantity": "Ga 2p3/2 binding energy from the clean face's vacuum level, in eV", "methods_and_checks": ["Plane-wave PAW DFT in VASP 6.6.1, as the difference of total energies with and without a core hole, corrected on a surface for the hole's periodic images. Each functional takes the same structure, which r²SCAN+rVV10 in our DFT code relaxed, mostly from a learned potential's proposal. Each element's binding energies are tied to one measured line, so the functionals' agreement on their size shows little, and it's their changes between members that test them. The runs have a frozen core, and on our test molecules r²SCAN's 2p shifts of Al, Si, P and S were on average 6 to 7% larger than all-electron PySCF's, by up to 0.6 eV, and some metals' were off by as large a share or more. A small shift whose initial- and final-state parts nearly cancel can be off by a larger one. A member with unlike atoms of an element gives the sort that its note names. Unless the quantity names an element, that atom can be of another element from one member to the next, as the one that binds comes first. Outside metals each face has its own zero, its vacuum level, so a change of binding energy between faces includes that of their potentials, and spectra wouldn't show it as it stands. Members can differ in their site and coverage, and their own records have the known errors."], "members": [{"member": "GaN(10-10), with one NH₂ on each top Ga and one H on each top N", "note": "2p3/2 of Ga in C2H6Ga, bonded to 2 C, and to 2 N of the surface; its sort is unchecked against measurements", "r²SCAN": 1120.97, "HSE06": 1121.02, "PBEsol": 1120.81}, {"member": "Ge(100)-(2×1), with one H on each dimer atom", "note": "2p3/2 of Ga in C2H6Ga, bonded to 2 C, and to Ge of the surface; its sort is unchecked against measurements", "r²SCAN": 1121.76, "HSE06": 1121.8, "PBEsol": 1121.61}, {"member": "Ge(100)-(2×1), with one OH and one H on each dimer, and every OH on the same side of the row", "note": "2p3/2 of Ga in C2H6Ga, bonded to 2 C, and to 2 O of the surface; its sort is unchecked against measurements", "r²SCAN": 1121.56, "HSE06": 1121.58, "PBEsol": 1121.42}, {"member": "Si(100)-(2×1), with one H on each dimer atom", "note": "2p3/2 of Ga in C2H6Ga, bonded to 2 C, and to Si of the surface; its sort is unchecked against measurements", "r²SCAN": 1121.81, "HSE06": 1121.84, "PBEsol": 1121.68}, {"member": "Si(100)-(2×1), with one OH and one H on each dimer, and every OH on the same side of the row", "note": "2p3/2 of Ga in C2H6Ga, bonded to 2 C, and to 2 O of the surface; its sort is unchecked against measurements", "r²SCAN": 1121.86, "HSE06": 1121.89, "PBEsol": 1121.71}, {"member": "Si₀.₅Ge₀.₅(100)-(2×1), with one H on each dimer atom", "note": "2p3/2 of Ga in C2H6Ga, bonded to 2 C, and to Si of the surface; its sort is unchecked against measurements", "r²SCAN": 1121.71, "HSE06": 1121.76, "PBEsol": 1121.58}, {"member": "hydroxylated anatase TiO₂(001), with 4.7 terminal OH per nm²", "note": "2p3/2 of Ga in C2H6Ga, bonded to 2 C, and to 2 O of the surface; its sort is unchecked against measurements", "r²SCAN": 1122.25, "HSE06": 1122.31, "PBEsol": 1122.11}, {"member": "hydroxylated bixbyite In₂O₃(111), with 3.4 bridging OH per nm²", "note": "2p3/2 of Ga in C2H6Ga, bonded to 2 C, and to 2 O of the surface; its sort is unchecked against measurements", "r²SCAN": 1121.06, "HSE06": 1121.08, "PBEsol": 1120.96}, {"member": "hydroxylated monoclinic HfO₂(-111), with 2.3 terminal OH, 2.3 bridging OH and 2.3 H₂O per nm²", "note": "2p3/2 of Ga in C2H6Ga, bonded to 2 C, and to 2 O of the surface; its own record has a doubt; its sort is unchecked against measurements", "r²SCAN": 1121.84, "HSE06": 1121.89, "PBEsol": 1121.68}, {"member": "hydroxylated monoclinic ZrO₂(-111), with 2.3 terminal OH, 2.3 bridging OH and 2.3 H₂O per nm²", "note": "2p3/2 of Ga in C2H6Ga, bonded to 2 C, and to 2 O of the surface; its own record has a doubt; its sort is unchecked against measurements", "r²SCAN": 1121.7, "HSE06": 1121.76, "PBEsol": 1121.56}, {"member": "hydroxylated monoclinic ZrO₂(-111), with 4.5 bridging OH per nm²", "note": "2p3/2 of Ga in C2H6Ga, bonded to 2 C, and to 2 O of the surface; its sort is unchecked against measurements", "r²SCAN": 1121.3, "HSE06": 1121.32, "PBEsol": 1121.19}, {"member": "hydroxylated rutile SnO₂(110), with 4.7 terminal OH and 4.7 bridging OH per nm²", "note": "2p3/2 of Ga in C2H6Ga, bonded to 2 C, and to 2 O of the surface; its sort is unchecked against measurements", "r²SCAN": 1122.27, "HSE06": 1122.34, "PBEsol": 1122.07}, {"member": "hydroxylated wurtzite ZnO(0001), with 5.6 bridging OH per nm²", "note": "2p3/2 of Ga in C2H6Ga, bonded to 2 C, and to 2 O of the surface; its own record has a doubt; its sort is unchecked against measurements", "r²SCAN": 1119.7, "HSE06": 1119.72, "PBEsol": 1119.61}, {"member": "hydroxylated wurtzite ZnO(10-10), with 3.0 terminal OH, 3.0 bridging OH and 3.0 H₂O per nm²", "note": "2p3/2 of Ga in C2H6Ga, bonded to 2 C, and to 2 O of the surface; its sort is unchecked against measurements", "r²SCAN": 1121.75, "HSE06": 1121.85, "PBEsol": 1121.56}, {"member": "hydroxylated α-Al₂O₃(0001), with 15.3 bridging OH per nm²", "note": "2p3/2 of Ga in C2H6Ga, bonded to 2 C, and to 2 O of the surface; its sort is unchecked against measurements", "r²SCAN": 1120.95, "HSE06": 1120.97, "PBEsol": 1120.82}, {"member": "hydroxylated β-Ga₂O₃(010), with 5.8 terminal OH and 5.8 bridging OH per nm²", "note": "2p3/2 of Ga in C2H6Ga, bonded to 2 C, and to 2 O of the surface; its sort is unchecked against measurements", "r²SCAN": 1122.22, "HSE06": 1122.29, "PBEsol": 1122.03}, {"member": "α-cristobalite SiO₂(101) with 4.9 single silanols per nm²", "note": "2p3/2 of Ga in C2H6Ga, bonded to 2 C, and to 2 O of the surface; its sort is unchecked against measurements", "r²SCAN": 1122.96, "HSE06": 1123.0, "PBEsol": 1122.81}, {"member": "β-Si₃N₄(0001) with 6.0 NH₂ and 6.0 NH per nm²", "note": "2p3/2 of Ga in C2H6Ga, bonded to 2 C, and to N of the surface; its sort is unchecked against measurements", "r²SCAN": 1121.62, "HSE06": 1121.67, "PBEsol": 1121.47}], "agreement": {"margin": 0.1, "all methods": {"on_each_member's_sign": {"agree": 18, "disagree": 0}, "on_each_pair's_order": {"agree": 126, "disagree": 0, "too_close_to_tell": 27}}, "HSE06 against r²SCAN": {"on_each_member's_sign": {"agree": 18, "disagree": 0}, "on_each_pair's_order": {"agree": 128, "disagree": 0, "too_close_to_tell": 25}, "mean_difference": 0.0444, "mean_absolute_difference_as_percent_of_the_mean_size": 0.0, "mean_absolute_difference_in_changes_between_members_as_percent_of_their_mean_size": 3.4}, "PBEsol against r²SCAN": {"on_each_member's_sign": {"agree": 18, "disagree": 0}, "on_each_pair's_order": {"agree": 128, "disagree": 0, "too_close_to_tell": 25}, "mean_difference": -0.145, "mean_absolute_difference_as_percent_of_the_mean_size": 0.0, "mean_absolute_difference_in_changes_between_members_as_percent_of_their_mean_size": 4.5}}}, {"quantity": "C 1s binding energy from the clean face's vacuum level, in eV", "methods_and_checks": ["Plane-wave PAW DFT in VASP 6.6.1, as the difference of total energies with and without a core hole, corrected on a surface for the hole's periodic images. Each functional takes the same structure, which r²SCAN+rVV10 in our DFT code relaxed, mostly from a learned potential's proposal. Each element's binding energies are tied to one measured line, so the functionals' agreement on their size shows little, and it's their changes between members that test them. The runs have a frozen core, and on our test molecules r²SCAN's 2p shifts of Al, Si, P and S were on average 6 to 7% larger than all-electron PySCF's, by up to 0.6 eV, and some metals' were off by as large a share or more. A small shift whose initial- and final-state parts nearly cancel can be off by a larger one. A member with unlike atoms of an element gives the sort that its note names. Unless the quantity names an element, that atom can be of another element from one member to the next, as the one that binds comes first. Outside metals each face has its own zero, its vacuum level, so a change of binding energy between faces includes that of their potentials, and spectra wouldn't show it as it stands. Members can differ in their site and coverage, and their own records have the known errors."], "members": [{"member": "GaN(10-10), with one NH₂ on each top Ga and one H on each top N", "note": "1s of C in C2H6Ga, bonded to 3 H and Ga; its sort is unchecked against measurements", "r²SCAN": 287.96, "HSE06": 288.01, "PBEsol": 288.0}, {"member": "Ge(100)-(2×1), with one H on each dimer atom", "note": "1s of C in C2H6Ga, bonded to 3 H and Ga; its sort is unchecked against measurements", "r²SCAN": 288.4, "HSE06": 288.42, "PBEsol": 288.45}, {"member": "Ge(100)-(2×1), with one OH and one H on each dimer, and every OH on the same side of the row", "note": "1s of C in C2H6Ga, bonded to 3 H and Ga; its sort is unchecked against measurements", "r²SCAN": 288.32, "HSE06": 288.35, "PBEsol": 288.41}, {"member": "Si(100)-(2×1), with one H on each dimer atom", "note": "1s of C in C2H6Ga, bonded to 3 H and Ga; its sort is unchecked against measurements", "r²SCAN": 288.57, "HSE06": 288.59, "PBEsol": 288.63}, {"member": "Si(100)-(2×1), with one OH and one H on each dimer, and every OH on the same side of the row", "note": "1s of C in C2H6Ga, bonded to 3 H and Ga; its sort is unchecked against measurements", "r²SCAN": 288.33, "HSE06": 288.36, "PBEsol": 288.4}, {"member": "Si₀.₅Ge₀.₅(100)-(2×1), with one H on each dimer atom", "note": "1s of C in C2H6Ga, bonded to 3 H and Ga; its sort is unchecked against measurements", "r²SCAN": 288.54, "HSE06": 288.56, "PBEsol": 288.59}, {"member": "hydroxylated anatase TiO₂(001), with 4.7 terminal OH per nm²", "note": "1s of C in C2H6Ga, bonded to 3 H and Ga; its sort is unchecked against measurements", "r²SCAN": 288.64, "HSE06": 288.67, "PBEsol": 288.72}, {"member": "hydroxylated bixbyite In₂O₃(111), with 3.4 bridging OH per nm²", "note": "1s of C in C2H6Ga, bonded to 3 H and Ga; the mean of 1 at 287.71 and 1 at 288.24 in r²SCAN; its sort is unchecked against measurements", "r²SCAN": 287.98, "HSE06": 287.99, "PBEsol": 288.06}, {"member": "hydroxylated monoclinic HfO₂(-111), with 2.3 terminal OH, 2.3 bridging OH and 2.3 H₂O per nm²", "note": "1s of C in C2H6Ga, bonded to 3 H and Ga; its own record has a doubt; its sort is unchecked against measurements", "r²SCAN": 288.63, "HSE06": 288.67, "PBEsol": 288.69}, {"member": "hydroxylated monoclinic ZrO₂(-111), with 2.3 terminal OH, 2.3 bridging OH and 2.3 H₂O per nm²", "note": "1s of C in C2H6Ga, bonded to 3 H and Ga; its own record has a doubt; its sort is unchecked against measurements", "r²SCAN": 288.25, "HSE06": 288.29, "PBEsol": 288.31}, {"member": "hydroxylated monoclinic ZrO₂(-111), with 4.5 bridging OH per nm²", "note": "1s of C in C2H6Ga, bonded to 3 H and Ga; its sort is unchecked against measurements", "r²SCAN": 288.39, "HSE06": 288.41, "PBEsol": 288.46}, {"member": "hydroxylated rutile SnO₂(110), with 4.7 terminal OH and 4.7 bridging OH per nm²", "note": "1s of C in C2H6Ga, bonded to 3 H and Ga; its sort is unchecked against measurements", "r²SCAN": 288.62, "HSE06": 288.66, "PBEsol": 288.64}, {"member": "hydroxylated wurtzite ZnO(0001), with 5.6 bridging OH per nm²", "note": "1s of C in C2H6Ga, bonded to 3 H and Ga; its own record has a doubt; its sort is unchecked against measurements", "r²SCAN": 286.99, "HSE06": 287.03, "PBEsol": 287.06}, {"member": "hydroxylated wurtzite ZnO(10-10), with 3.0 terminal OH, 3.0 bridging OH and 3.0 H₂O per nm²", "note": "1s of C in C2H6Ga, bonded to 3 H and Ga; its sort is unchecked against measurements", "r²SCAN": 288.49, "HSE06": 288.58, "PBEsol": 288.49}, {"member": "hydroxylated α-Al₂O₃(0001), with 15.3 bridging OH per nm²", "note": "1s of C in C2H6Ga, bonded to 3 H and Ga; its sort is unchecked against measurements", "r²SCAN": 287.59, "HSE06": 287.6, "PBEsol": 287.67}, {"member": "hydroxylated β-Ga₂O₃(010), with 5.8 terminal OH and 5.8 bridging OH per nm²", "note": "1s of C in C2H6Ga, bonded to 3 H and Ga; its sort is unchecked against measurements", "r²SCAN": 288.49, "HSE06": 288.54, "PBEsol": 288.5}, {"member": "α-cristobalite SiO₂(101) with 4.9 single silanols per nm²", "note": "1s of C in C2H6Ga, bonded to 3 H and Ga; its sort is unchecked against measurements", "r²SCAN": 289.25, "HSE06": 289.27, "PBEsol": 289.31}, {"member": "β-Si₃N₄(0001) with 6.0 NH₂ and 6.0 NH per nm²", "note": "1s of C in C2H6Ga, bonded to 3 H and Ga; its sort is unchecked against measurements", "r²SCAN": 288.47, "HSE06": 288.51, "PBEsol": 288.52}], "agreement": {"margin": 0.1, "all methods": {"on_each_member's_sign": {"agree": 18, "disagree": 0}, "on_each_pair's_order": {"agree": 112, "disagree": 0, "too_close_to_tell": 41}}, "HSE06 against r²SCAN": {"on_each_member's_sign": {"agree": 18, "disagree": 0}, "on_each_pair's_order": {"agree": 116, "disagree": 0, "too_close_to_tell": 37}, "mean_difference": 0.0333, "mean_absolute_difference_as_percent_of_the_mean_size": 0.0, "mean_absolute_difference_in_changes_between_members_as_percent_of_their_mean_size": 4.0}, "PBEsol against r²SCAN": {"on_each_member's_sign": {"agree": 18, "disagree": 0}, "on_each_pair's_order": {"agree": 115, "disagree": 0, "too_close_to_tell": 38}, "mean_difference": 0.0556, "mean_absolute_difference_as_percent_of_the_mean_size": 0.0, "mean_absolute_difference_in_changes_between_members_as_percent_of_their_mean_size": 5.6}}}, {"quantity": "shift from the substrate's own line, of a surface atom that the species has changed, in eV", "methods_and_checks": ["Plane-wave PAW DFT in VASP 6.6.1, as the difference of total energies with and without a core hole, corrected on a surface for the hole's periodic images. Each functional takes the same structure, which r²SCAN+rVV10 in our DFT code relaxed, mostly from a learned potential's proposal. Each element's binding energies are tied to one measured line, so the functionals' agreement on their size shows little, and it's their changes between members that test them. The runs have a frozen core, and on our test molecules r²SCAN's 2p shifts of Al, Si, P and S were on average 6 to 7% larger than all-electron PySCF's, by up to 0.6 eV, and some metals' were off by as large a share or more. A small shift whose initial- and final-state parts nearly cancel can be off by a larger one. A member with unlike atoms of an element gives the sort that its note names. Unless the quantity names an element, that atom can be of another element from one member to the next, as the one that binds comes first. Outside metals each face has its own zero, its vacuum level, so a change of binding energy between faces includes that of their potentials, and spectra wouldn't show it as it stands. Members can differ in their site and coverage, and their own records have the known errors."], "members": [{"member": "GaN(10-10), with one NH₂ on each top Ga and one H on each top N", "note": "1s of surface N bonded to 3 Ga, and to Ga of the species; its sort is unchecked against measurements", "r²SCAN": 0.02, "HSE06": 0.04, "PBEsol": 0.03}, {"member": "Ge(100)-(2×1), with one H on each dimer atom", "note": "3d5/2 of surface Ge bonded to 3 Ge, and to Ga of the species; its sort is unchecked against measurements", "r²SCAN": -0.19, "HSE06": -0.17, "PBEsol": -0.17}, {"member": "Si(100)-(2×1), with one H on each dimer atom", "note": "2p3/2 of surface Si bonded to 3 Si, and to Ga of the species; its sort is unchecked against measurements", "r²SCAN": -0.14, "HSE06": -0.13, "PBEsol": -0.12}, {"member": "Si₀.₅Ge₀.₅(100)-(2×1), with one H on each dimer atom", "note": "2p3/2 of surface Si bonded to Si and 2 Ge, and to Ga of the species; its sort is unchecked against measurements", "r²SCAN": -0.19, "HSE06": -0.18, "PBEsol": -0.17}, {"member": "TiN(111), with a full layer of NH in the places of the next N", "note": "1s of surface N bonded to 3 Ti, and to Ga of the species; its sort is unchecked against measurements", "r²SCAN": -1.14, "RPBE": -1.15, "PBEsol": -1.15}, {"member": "hydroxylated anatase TiO₂(001), with 4.7 terminal OH per nm²", "note": "1s of surface O bonded to Ti, and to Ga of the species; its sort is unchecked against measurements", "r²SCAN": -0.15, "HSE06": -0.25, "PBEsol": -0.08}, {"member": "hydroxylated bixbyite In₂O₃(111), with 3.4 bridging OH per nm²", "note": "1s of surface O bonded to 3 In, and to Ga of the species; its sort is unchecked against measurements", "r²SCAN": 0.32, "HSE06": 0.32, "PBEsol": 0.31}, {"member": "hydroxylated monoclinic HfO₂(-111), with 2.3 terminal OH, 2.3 bridging OH and 2.3 H₂O per nm²", "note": "1s of surface O bonded to H and Hf, and to Ga of the species; the mean of 1 at 1.68 and 1 at 1.90 in r²SCAN; its own record has a doubt; its sort is unchecked against measurements", "r²SCAN": 1.79, "HSE06": 1.78, "PBEsol": 1.63}, {"member": "hydroxylated monoclinic ZrO₂(-111), with 2.3 terminal OH, 2.3 bridging OH and 2.3 H₂O per nm²", "note": "1s of surface O bonded to H and Zr, and to Ga of the species; its own record has a doubt; its sort is unchecked against measurements", "r²SCAN": 1.76, "HSE06": 1.76, "PBEsol": 1.61}, {"member": "hydroxylated monoclinic ZrO₂(-111), with 4.5 bridging OH per nm²", "note": "1s of surface O bonded to Zr, and to Ga of the species; its sort is unchecked against measurements", "r²SCAN": -0.86, "HSE06": -0.9, "PBEsol": -0.84}, {"member": "hydroxylated rutile SnO₂(110), with 4.7 terminal OH and 4.7 bridging OH per nm²", "note": "1s of surface O bonded to 2 Sn, and to Ga of the species; its sort is unchecked against measurements", "r²SCAN": 0.02, "HSE06": 0.0, "PBEsol": 0.07}, {"member": "hydroxylated wurtzite ZnO(0001), with 5.6 bridging OH per nm²", "note": "1s of surface O bonded to 3 Zn, and to Ga of the species; its own record has a doubt; its sort is unchecked against measurements. Its polar slab has a field that, by a PBEsol test of one ending, lowers the top's lines against the substrate's own by roughly 0.2 eV, which can be most of a shift.", "r²SCAN": -0.72, "HSE06": -0.67, "PBEsol": -0.71}, {"member": "hydroxylated wurtzite ZnO(10-10), with 3.0 terminal OH, 3.0 bridging OH and 3.0 H₂O per nm²", "note": "1s of surface O bonded to H and Zn, and to Ga of the species; the mean of 1 at 0.99 and 1 at 1.88 in r²SCAN; its sort is unchecked against measurements", "r²SCAN": 1.43, "HSE06": 1.46, "PBEsol": 1.3}, {"member": "hydroxylated α-Al₂O₃(0001), with 15.3 bridging OH per nm²", "note": "1s of surface O bonded to 2 Al, and to Ga of the species; its sort is unchecked against measurements", "r²SCAN": -0.47, "HSE06": -0.45, "PBEsol": -0.42}, {"member": "hydroxylated β-Ga₂O₃(010), with 5.8 terminal OH and 5.8 bridging OH per nm²", "note": "1s of surface O bonded to 2 Ga, and to Ga of the species; its sort is unchecked against measurements", "r²SCAN": 0.22, "HSE06": 0.22, "PBEsol": 0.23}, {"member": "α-cristobalite SiO₂(101) with 4.9 single silanols per nm²", "note": "1s of surface O bonded to Si, and to Ga of the species; its sort is unchecked against measurements", "r²SCAN": -1.58, "HSE06": -1.59, "PBEsol": -1.49}, {"member": "β-Si₃N₄(0001) with 6.0 NH₂ and 6.0 NH per nm²", "note": "1s of surface N bonded to H and Si, and to Ga of the species; its sort is unchecked against measurements", "r²SCAN": 0.54, "HSE06": 0.52, "PBEsol": 0.54}], "agreement": {"margin": 0.1, "all methods": {"on_each_member's_sign": {"agree": 14, "disagree": 0, "too_close_to_tell": 3}, "on_each_pair's_order": {"agree": 127, "disagree": 0, "too_close_to_tell": 9}}, "PBEsol against r²SCAN": {"on_each_member's_sign": {"agree": 14, "disagree": 0, "too_close_to_tell": 3}, "on_each_pair's_order": {"agree": 127, "disagree": 0, "too_close_to_tell": 9}, "mean_difference": -0.00529, "mean_absolute_difference_as_percent_of_the_mean_size": 7.2, "mean_absolute_difference_in_changes_between_members_as_percent_of_their_mean_size": 7.1}, "HSE06 against r²SCAN": {"on_each_member's_sign": {"agree": 14, "disagree": 0, "too_close_to_tell": 2}, "on_each_pair's_order": {"agree": 111, "disagree": 0, "too_close_to_tell": 9}, "mean_difference": -0.0025, "mean_absolute_difference_as_percent_of_the_mean_size": 3.5, "mean_absolute_difference_in_changes_between_members_as_percent_of_their_mean_size": 3.5}}}]}